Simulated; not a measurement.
{"formula": "Mg2CuIn8", "space_group": "P4/mmm", "property": "electric field gradients and quadrupole couplings", "method": {"name": "r²SCAN", "program": "dft", "known_error": "In our tests on 74 crystals, 83 quadrupole couplings of various elements lay typically 10% from the measured ones, and within 25% four times in five, though small ones can be far off."}, "notes": ["Spin–orbit coupling is left out, which can move the gradients at and beside In. In our tests it moved some heavy elements' by next to nothing, and Bi's in Bi₂Se₃ by over half."], "caution": "Some of these results are doubtful; see the notes after them.", "values": {"sites": null}, "structure": {"cell": {"a": 4.518, "c": 12.605}, "sites": [["Mg", "2g", 0, 0, 0.3156], ["Cu", "1a", 0, 0, 0], ["In", "2e", 0, 0.5, 0.5], ["In", "2h", 0.5, 0.5, 0.3067], ["In", "4i", 0, 0.5, 0.126]], "relaxed_in": "r²SCAN", "starting_structure": "a calculated one from the Alexandria database"}, "ground_state": {"method": "r²SCAN", "program": "dft", "energy_above_hull_meV_per_atom": 44, "magnetic_order": "none"}, "notes_on_the_results": {"notes": ["The gradients are for atoms at rest. Vzz is the tensor's principal value of largest size, in 10²¹ V/m², and η its asymmetry. C_Q is the size of eQVzz/h, for ⁶³Cu, which has spin 3/2 and Q = −220 mb (Stone, IAEA, INDC(NDS)-0833, 2021). A site's number counts its element's sites in the structure's order. None is given as a value, since a gradient at Cu didn't settle.", "The gradient at Cu didn't settle, since its Vzz of about +0.18 changes by 0.08 on a coarser mesh of k-points.", "Vzz at other sites: Mg +0.38, In1 −3.27 (with η = 0.86, so of unsure sign), In2 +4.11, In3 +7.18 (with η = 0.88, so of unsure sign).", "At another element's site that isn't called unsure, a coarser mesh of k-points may change the gradient by up to a quarter, or by 0.04 × 10²¹ V/m² where it is small."]}, "run_times": {"this_property": ["r²SCAN single point with electric field gradients (11 atoms, 726 k-points): 14 s on 16 vCPUs (Intel Xeon).", "r²SCAN single point with electric field gradients (11 atoms, 384 k-points): 14 s on 4 vCPUs (AMD EPYC).", "Together these used 4.7 vCPU-minutes."]}}